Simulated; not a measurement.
{"formula": "V2MoRh3", "space_group": "P4/mmm", "property": "relaxed structure and formation energy", "method": {"name": "r²SCAN", "program": "dft", "known_error": "On alloys and other crystals with few anions or none in our tests, it missed measured formation enthalpies by 0.05 eV per atom and volumes by 1.5% on average. Its competing phases and elements may have used any of our builds. Put on one zero, their energies agreed within 0.13 meV per atom in nine of ten, but about one magnetic run in fifty ended in another state."}, "notes": ["A learned potential took the relaxation's first steps, and DFT finished it. No distortion of lower symmetry was looked for, except any that an order of spins or orbitals brings, so the crystal may be unstable against one.", "The hull is built from a list of measured and predicted phases of these elements, in the same method. Most of those were relaxed by a learned potential and then loosely by DFT, which in a few left the potential's cell as it was.", "In our tests the cohesive energies of 22 transition metals missed by 0.4 eV per atom on average, and a compound carries its elements' errors in proportion.", "The states at the Fermi level are averaged over about 0.1 eV.", "A label such as Rh1 counts that element's sites, in the structure's order.", "The formation energy is relative to bcc V, bcc Mo and fcc Rh.", "Our list of phases has no other structure of this formula, so none was compared."], "values": {"formation_energy_eV_per_atom": -0.327, "energy_above_hull_meV_per_atom": 35, "cohesive_energy_eV_per_atom": 5.54, "band_gap_eV": 0.0, "states_at_fermi_level_per_eV_per_atom": 0.91, "unenhanced_sommerfeld_coefficient_mJ_per_K2_per_mol_of_atoms": 2.14, "density_g_per_cm3": 10.19, "volume_Å3_per_atom": 13.76, "magnetic_order": "none", "dimensions_of_bonding": 3, "is_polar": false, "nearest_neighbours_Å": {"V–Rh": 2.63, "Mo–Mo": 2.72}, "neighbours": {"V": "8 Rh (4 at 2.63 and 4 at 2.64 Å) and 4 V at 2.72 Å [cuboctahedron]", "Mo": "4 Mo at 2.72 Å and 8 Rh at 2.75 Å [cuboctahedron]", "Rh1": "8 V at 2.64 Å and 4 Rh at 2.72 Å [cuboctahedron]", "Rh2": "4 V at 2.63 Å, 4 Rh at 2.72 Å and 4 Mo at 2.75 Å [cuboctahedron]"}, "shortest_distances_of_other_pairs_Å": {"V–Mo": 3.76}, "lowest_mixture_of_other_formulas": [{"formula": "VRh", "space_group": "Cmmm", "share_of_atoms": 0.455, "formation_energy_eV_per_atom": -0.442, "structure_is_from": "the Materials Project"}, {"formula": "VRh3", "space_group": "P6_3/mmc", "share_of_atoms": 0.364, "formation_energy_eV_per_atom": -0.424, "structure_is_from": "the Materials Project"}, {"formula": "VMo11", "space_group": "Immm", "share_of_atoms": 0.182, "formation_energy_eV_per_atom": -0.041, "structure_is_by_analogy": true}], "energy_above_that_mixture_meV_per_atom": 35}, "structure": {"cell": {"a": 2.72, "c": 11.156}, "sites": [["V", "2g", 0, 0, 0.3373], ["Mo", "1a", 0, 0, 0], ["Rh", "1d", 0.5, 0.5, 0.5], ["Rh", "2h", 0.5, 0.5, 0.1765]], "relaxed_in": "r²SCAN", "before_relaxation": {"source": "a calculated one from the Alexandria database", "space_group": "P4/mmm", "cell": {"a": 2.742, "c": 11.262}, "sites": [["V", "2g", 0, 0, 0.3377], ["Mo", "1a", 0, 0, 0], ["Rh", "1d", 0.5, 0.5, 0.5], ["Rh", "2h", 0.5, 0.5, 0.1758]]}}, "notes_on_the_results": {"notes": ["The VRh₃ in the mixture lies 9 meV per atom below a measured form, which is in space group Pm-3m (COD 1523066).", "Weak moments appear on a coarse mesh of k-points, but not on the finest."]}, "run_times": {"relaxation_and_ground_state": ["The learned potential PET-OMat, first guess at the structure, which DFT may not use (6 atoms): 10 s on 4 vCPUs (AMD EPYC).", "r²SCAN single point, 20 runs: from 5 s (6 atoms, 512 k-points, light settings) to 58 s (12 atoms, 256 k-points, spin-polarised, light settings) on 4 vCPUs (AMD EPYC), summing to 9.2 min.", "r²SCAN single point, 2 runs (12 atoms, 648 k-points, spin-polarised): 16 to 23 s each on 16 vCPUs (AMD EPYC).", "r²SCAN relaxation, 5 runs: from 8 s (6 atoms, 484 k-points, spin-polarised, 5 steps) to 13 s (12 atoms, 648 k-points, 4 steps) on 16 vCPUs (AMD EPYC), summing to 51 s.", "r²SCAN single point with band energies (6 atoms, 512 k-points, bands at 241 k-points): 13 s on 4 vCPUs (AMD EPYC).", "Together these used 62 vCPU-minutes."]}}